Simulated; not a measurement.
{"formula": "Ba3PtAu", "space_group": "C2/m", "property": "orbital make-up of the electronic states", "method": {"name": "r²SCAN, with Löwdin's projections of the states", "program": "our DFT code", "known_error": "In our tests on 61 crystals, our DFT code and VASP agreed within 0.05 eV on a centre and 1 point on a share nine times in ten, but another choice of orbitals often changes a share by 10 to 60% of itself, and typically moves a centre by 0.1 eV, or by 0.3 for an early metal's d and 0.7 for a metal's p."}, "notes": ["Our DFT code projects the states on free atoms' orbitals, made orthogonal by Löwdin's method, and our own script averages over energy, so counts and shares are approximate.", "A shell's centre is the mean energy of the middle 80% of its filled states, over all its element's atoms, and its marks are the means around their 10% and 90% points. Its count includes its share of the bonds, so a formally empty shell has one too.", "Energies are from the Fermi level, and states are counted down to −12 eV, or −17 for Ba 5p. A shell may have gaps between its marks, so its centre is a mean and needn't be a level. Weight in a distant band can pull a mark far out, and the centre too.", "Densities of states are of both spins, and are converged to about 5%, except beside narrow peaks and in dips. Those at the Fermi level are averaged over about 0.1 eV, so beside a steep edge they take in its tail.", "The rest of the states lies in shells that aren't named, such as most elements' outer s, or in no orbital, as between the atoms. Most metals' empty p shells aren't projected on, so their neighbours' counts and shares take in part of that weight.", "The empty d shell of Ba is projected on for the shares, and not for the counts.", "The d shell of Ba is wide enough to take in part of the neighbours' states, so its weight at the Fermi level can be too high.", "These states are calculated without spin–orbit coupling, which would split Au 5d, Ba 5p and Pt 5d."], "caution": "The crystal's structure or ground state is in some doubt; see the notes after the results.", "structure": {"cell": {"a": 16.782, "b": 5.434, "c": 9.456, "beta": 124.38}, "sites": [["Ba", "4i", 0.0848, 0, 0.4273], ["Ba", "4i", 0.2468, 0, 0.2307], ["Ba", "4i", 0.4144, 0, 0.0904], ["Pt", "4i", 0.1546, 0, 0.8188], ["Au", "4i", 0.3396, 0, 0.6712]], "relaxed_in": "r²SCAN", "starting_structure": "a calculated one from the Alexandria database"}, "values": {"filled_shells": {"Ba 5p": {"electrons_per_atom": 6.0, "centre_eV": -14.28, "lower_mark_eV": -14.7, "upper_mark_eV": -13.9}, "Pt 5d": {"electrons_per_atom": 9.5, "centre_eV": -2.75, "lower_mark_eV": -3.1, "upper_mark_eV": -2.5}, "Au 5d": {"electrons_per_atom": 9.8, "centre_eV": -4.66, "lower_mark_eV": -4.8, "upper_mark_eV": -4.4}}, "states_at_the_fermi_level_per_eV_per_atom": 0.62, "mean_states_per_eV_per_atom_in_ranges_from_the_fermi_level": {"−1.5 to 0 eV": 0.4, "−0.3 to 0 eV": 0.61, "0 to 0.3 eV": 0.58, "0 to 1.5 eV": 0.92}, "shares_at_the_fermi_level_percent": {"Ba 5d": 67, "Pt 5d": 3, "Au 5d": 1, "the rest": 29}, "states_at_the_fermi_level_per_eV_per_atom_of_its_element": {"Ba 5d": 0.69, "Pt 5d": 0.094, "Au 5d": 0.026}}, "ground_state": {"method": "r²SCAN", "program": "our DFT code", "energy_above_hull_meV_per_atom": 44, "magnetic_order": "none"}, "notes_on_the_results": {"notes": ["Within 1.5 eV of the Fermi level the density of states, per eV and atom and averaged over about 0.1 eV, is highest (1.26) at the upper end of that range. Unaveraged, it is under 0.002, as in a gap or a very light band, from about −2.47 to −1.12 eV.", "The remaining notes are on the crystal's structure and ground state.", "The crystal's relaxation moved far from the starting structure."]}, "run_times": {"this_property": ["Our DFT code, r²SCAN single point with density of states, 2 runs (10 atoms, 8×8×8 k-mesh, 14×14×14 k-mesh for the density of states): 4.5 to 5.0 min each on 16 vCPUs (Intel Xeon).", "Of these, the runs added for the analysis of the shells (methods run: r²SCAN) used 72 vCPU-minutes.", "Of these, the runs added for the analysis of the Fermi level (methods run: r²SCAN) used 80 vCPU-minutes.", "A calculation may also rest on runs that weren't added for it."]}}